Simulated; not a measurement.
{"formula": "Cs4Ce3PuSe8", "space_group": "R-3m", "property": "a calculation that gave no result", "of": {"calculation": "an absorption spectrum", "settings": {"gap": "HSE06", "wavelength": 589, "thickness": 500}}, "method": {"name": "an absorption spectrum, for the crystal as relaxed in r²SCAN+rVV10", "program": "dft"}, "notes": ["The remaining notes are on the crystal's structure and ground state.", "r²SCAN leaves the 4f electron of trivalent Ce at the Fermi level, which can make an insulator a metal. A partly filled 4f shell has several states in r²SCAN, and a calculation can end in one that is up to 0.1 eV per atom above the lowest.", "A partly filled 5f shell has several states in r²SCAN, and a calculation can end in one that is up to 0.1 eV per atom above the lowest, with another gap and another ranking of the magnetic orders.", "Beside the open 4f shell of trivalent Ce, Eu or Yb, the gap in r²SCAN+rVV10 usually opens at the 4f levels, and was 4 to 8 times too narrow in our tests on five oxides.", "r²SCAN+rVV10 can choose the wrong magnetic order, or give one to a crystal that really has none."], "caution": "The crystal's structure or ground state is in some doubt; see the notes after the results.", "structure": {"cell": {"a": 8.785, "c": 24.88}, "sites": [["Cs", "3a", 0, 0, 0], ["Cs", "9e", 0.5, 0, 0], ["Ce", "9d", 0.5, 0, 0.5], ["Pu", "3b", 0, 0, 0.5], ["Se", "6c", 0, 0, 0.2308], ["Se", "18h", 0.168, 0.832, 0.1035]], "relaxed_in": "r²SCAN+rVV10", "starting_structure": "a calculated one from the Alexandria database"}, "ground_state": {"method": "r²SCAN+rVV10", "program": "dft", "energy_above_hull_meV_per_atom": 1, "magnetic_order": "ferrimagnetic", "kind_of_order_is_decided_in_this_method": false}, "notes_on_the_results": {"notes": ["The electrons settled in another state when the spectrum was calculated.", "The remaining notes are on the crystal's structure and ground state.", "The ground state's moments on plutonium are the spins alone, without the orbital moments that spin–orbit coupling brings. The real moments on plutonium, and their order, may be quite different, or they may vanish.", "The magnetic order is undecided, since the lowest states are too close to rank with confidence."]}, "run_times": {"this_calculation": ["r²SCAN+rVV10 single point with independent-particle optics, with its SCF unconverged (16 atoms, 108 k-points, 143 empty bands, spin-polarised): 11 min on 16 vCPUs (Intel Xeon).", "r²SCAN+rVV10 single point with independent-particle optics (16 atoms, 108 k-points, 1 k-point for the optics, 70 empty bands, spin-polarised): 9.0 min on 32 vCPUs (Intel Xeon).", "Together these used 7.7 vCPU-hours."]}}